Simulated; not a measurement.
{"formula": "BiB3O6", "space_group": "Pca2_1", "property": "relaxed structure and formation energy", "method": {"name": "r²SCAN", "program": "dft", "known_error": "On oxides and halides in our tests, it missed measured formation enthalpies by 0.07 eV per atom and volumes by 1% on average. Its competing phases and elements may have used one too. Put on one zero, their energies agreed within 0.13 meV per atom in nine of ten, but about one magnetic run in fifty ended in another state."}, "notes": ["A learned potential took the relaxation's first steps, and DFT finished it. No distortion of lower symmetry was looked for, except any that an order of spins or orbitals brings, so the crystal may be unstable against one.", "The values with spin–orbit coupling rest on a further run, with no atom moved. All the others leave it out. In our tests on four compounds of Pb, formation energies lay 0.12 eV per atom below measured enthalpies on average without the coupling, and 0.03 below with it.", "The hull is built from a list of measured and predicted phases of these elements, in the same method. Most of those were relaxed by a learned potential and then loosely by DFT, which in a few left the potential's cell as it was.", "Without spin–orbit coupling, which lowers free atoms of Tl, Pb, Bi and Po, the cohesive energy is too high.", "A label such as B1 counts that element's sites, in the structure's order.", "The formation energy is relative to rhombohedral Bi, α-rhombohedral B and O₂ molecules.", "With spin–orbit coupling a gap in r²SCAN is usually too narrow, so it needn't be nearer the real one than the gap without."], "structure": {"cell": {"a": 18.464, "b": 4.461, "c": 4.288}, "sites": [["Bi", "4a", 0.1622, 0.1548, 0], ["B", "4a", 0.0016, 0.8245, 0.0808], ["B", "4a", 0.0723, 0.6717, 0.5529], ["B", "4a", 0.2128, 0.634, 0.5298], ["O", "4a", 0.0181, 0.8722, 0.7263], ["O", "4a", 0.0602, 0.3617, 0.628], ["O", "4a", 0.0679, 0.7365, 0.2231], ["O", "4a", 0.1458, 0.7572, 0.6621], ["O", "4a", 0.2116, 0.3093, 0.5374], ["O", "4a", 0.2244, 0.7466, 0.2114]], "relaxed_in": "r²SCAN", "before_relaxation": {"source": "a calculated one from the Materials Project", "space_group": "Pca2_1", "cell": {"a": 18.445, "b": 4.456, "c": 4.285}, "sites": [["Bi", "4a", 0.1622, 0.1572, 0], ["B", "4a", 0.0017, 0.8247, 0.0781], ["B", "4a", 0.0725, 0.672, 0.5513], ["B", "4a", 0.2128, 0.6352, 0.5262], ["O", "4a", 0.018, 0.872, 0.7241], ["O", "4a", 0.0604, 0.3613, 0.6263], ["O", "4a", 0.0682, 0.7371, 0.2207], ["O", "4a", 0.146, 0.7578, 0.6606], ["O", "4a", 0.2117, 0.3091, 0.5333], ["O", "4a", 0.224, 0.7472, 0.2069]]}}, "values": {"formation_energy_eV_per_atom": -2.307, "energy_above_hull_meV_per_atom": 0, "cohesive_energy_eV_per_atom": 6.1, "band_gap_eV": 4.51, "gap_is_direct": false, "least_direct_gap_eV": 4.63, "density_g_per_cm3": 6.35, "volume_Å3_per_atom": 8.83, "magnetic_order": "none", "formation_energy_with_spin_orbit_eV_per_atom": -2.255, "band_gap_with_spin_orbit_eV": 3.46, "least_direct_gap_with_spin_orbit_eV": 3.52, "dimensions_of_bonding": 3, "is_polar": true, "nearest_neighbours_Å": {"B–O": 1.42, "Bi–O": 2.29}, "neighbours": {"Bi": "10 O at 2.29 to 3.07 Å [1 more O at 3.17 Å]", "B1, B2 and B3": "4 O at 1.42 to 1.56 Å", "O1": "3 B (1 at 1.53, 1 at 1.54 and 1 at 1.56 Å)", "O2 and O3": "2 B at 1.42 to 1.45 Å (122 to 131° apart) and 1 Bi at 2.63 to 2.73 Å", "O4": "2 B at 1.47 and 1.49 Å (123° apart) and 1 Bi at 2.31 Å", "O5": "1 B at 1.45 Å and 3 Bi (1 at 2.29, 1 at 2.44 and 1 at 2.57 Å)", "O6": "2 B at 1.47 and 1.48 Å (119° apart) and 3 Bi (1 at 2.34, 1 at 3.02 and 1 at 3.04 Å)"}, "shortest_distances_of_other_pairs_Å": {"Bi–B": 3.08, "Bi–Bi": 3.89}, "lowest_mixture_of_other_formulas": [{"formula": "Bi2B8O15", "space_group": "P2_1", "share_of_atoms": 0.714, "formation_energy_eV_per_atom": -2.345, "structure_is_from": "the Materials Project"}, {"formula": "Bi3B5O12", "space_group": "Pnma", "share_of_atoms": 0.286, "formation_energy_eV_per_atom": -2.15, "structure_is_from": "the Materials Project"}], "energy_above_that_mixture_meV_per_atom": -18}, "measured": ["Measured on Bi(BO2)3 (C2): band gap 4.55 eV (single crystal).", "Measured on BiB3O6 (α, C2): density 5.033 g/cm³ (single crystal).", "Measured on BiB3O6 (C2): density 4.8969 g/cm³ (single crystal).", "Measured on BiB3O6 (C2): volume 11.13 Å³/atom (diffraction)."], "notes_on_the_results": {"notes": ["Through its 10 O, Bi shares faces with 2 Bi, edges with 2 Bi and 6 B, and corners with 4 Bi and 5 B. Through its 4 O, B1 shares corners with 2 Bi and 6 B (B–O–B 118 to 131°). Through its 4 O, B2 shares an edge with 1 Bi, and corners with 2 Bi and 5 B (B–O–B 118 to 131°). Through its 4 O, B3 shares edges with 5 Bi, and corners with 1 Bi and 3 B (B–O–B 119 to 123°).", "Another structure of this formula, one from the Materials Project in space group P2_1/c, lies 4 meV per atom above the crystal, which counts as a tie, and its volume is about 3% larger.", "The relaxed crystal is itself among the listed phases, one from the Materials Project, and the Materials Project or the COD lists a sample in its space group.", "No moments survive from a start with parallel spins.", "The band gap is indirect, from a point near k = (0, 0, 0.4) to a point near k = (0, 0.06, 0). The least direct gap lies at a point near k = (0.08, 0.09, 0.02). Here k is in the reciprocal axes of the conventional cell.", "Without spin–orbit coupling, a wide gap in r²SCAN of an oxide of Bi is typically within about 10% of the measured edge of absorption."]}, "run_times": {"relaxation_and_ground_state": ["The learned potential PET-MAD, first guess at the structure, which DFT may not use (40 atoms): 21 s on 4 vCPUs (AMD EPYC).", "r²SCAN single point, 2 runs (40 atoms): 14 s (30 k-points, spin-polarised) and 25 s (100 k-points) on 16 vCPUs (AMD EPYC).", "r²SCAN single point (40 atoms, 24 k-points): 13 s on 4 vCPUs (AMD EPYC).", "r²SCAN relaxation (40 atoms, 30 k-points, 6 steps): 17 s on 16 vCPUs (AMD EPYC).", "r²SCAN single point with band energies, 3 runs (40 atoms, 30 k-points): from 15 s (bands at 14 k-points) to 27 s (bands at 53 k-points) on 16 vCPUs (AMD EPYC), summing to 60 s.", "r²SCAN+SOC single point with band energies, 2 runs (40 atoms, 24 k-points): 49 s (bands at 15 k-points) and 65 s (with a search for the band edges over many further k-points) on 16 vCPUs (AMD EPYC).", "Together these used 64 vCPU-minutes."]}}